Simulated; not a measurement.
{"formula": "Sr2FeTaO6", "space_group": "P2_1/c", "property": "electric field gradients and quadrupole couplings", "method": {"name": "r²SCAN+U (U = 2.5 eV on Fe)", "program": "dft", "known_error": "In our tests on 74 crystals, none a known magnet or with a U, 83 quadrupole couplings lay typically 10% from the measured ones, but small ones can be far off, and in four salts with nearly degenerate d orbitals Fe's Mössbauer splittings were mostly 1.6 to 3 times too large."}, "notes": ["The gradients are for atoms at rest. Vzz is the tensor's principal value of largest size. A coupling is the size of eQVzz/h, for the isotope's tabulated quadrupole moment Q (Stone, IAEA, INDC(NDS)-0833, 2021). A site's number counts its element's sites in the structure's order.", "Spin–orbit coupling is left out, which can move the gradients at and beside Ta. In our tests it moved some heavy elements' by next to nothing, and Bi's in Bi₂Se₃ by over half.", "The gradients are those of the magnetic state, whose order, uneven filling of the orbitals or slight distortion can give a site a gradient or an asymmetry that the structure's symmetry forbids. Where it makes a site's atoms differ, the largest is given. An NQR line leaves out the hyperfine field of that order, which would split it.", "The remaining notes are on the crystal's structure and ground state.", "In our tests on oxides, the gap in r²SCAN with a U missed measured ones by 0.5 eV on average, and was about as often too wide as too narrow.", "r²SCAN+U can choose the wrong magnetic order, or give one to a crystal that really has none."], "values": {"sites": {"Sr": {"Vzz_1e21_V_per_m2": -2.8, "asymmetry": 0.17, "isotope": "87Sr", "quadrupole_coupling_size_MHz": 20.7, "highest_NQR_line_MHz": 3.44}, "Fe": {"Vzz_1e21_V_per_m2": 0.31, "asymmetry": 0.41}, "Ta": {"Vzz_1e21_V_per_m2": 1.7, "asymmetry": 0.59, "isotope": "181Ta", "quadrupole_coupling_size_MHz": 131, "highest_NQR_line_MHz": 27.0}, "O1": {"Vzz_1e21_V_per_m2": 2.4, "asymmetry": 0.2, "Vzz_axis": "towards a neighbouring Fe", "isotope": "17O", "quadrupole_coupling_size_MHz": 1.49, "highest_NQR_line_MHz": 0.442}, "O2": {"Vzz_1e21_V_per_m2": 2.43, "asymmetry": 0.22, "Vzz_axis": "towards a neighbouring Fe", "isotope": "17O", "quadrupole_coupling_size_MHz": 1.51, "highest_NQR_line_MHz": 0.448}, "O3": {"Vzz_1e21_V_per_m2": 2.46, "asymmetry": 0.36, "Vzz_axis": "towards a neighbouring Fe", "isotope": "17O", "quadrupole_coupling_size_MHz": 1.52, "highest_NQR_line_MHz": 0.446}}}, "structure": {"cell": {"a": 5.634, "b": 5.613, "c": 9.724, "beta": 125.41}, "sites": [["Sr", "4e", 0.2472, 0.009, 0.7497], ["Fe", "2a", 0, 0, 0], ["Ta", "2d", 0.5, 0, 0.5], ["O", "4e", 0.2137, 0.234, 0.4746], ["O", "4e", 0.241, 0.7383, 0.4745], ["O", "4e", 0.3015, 0.0035, 0.2525]], "relaxed_in": "r²SCAN+U (U = 2.5 eV on Fe)", "starting_structure": "a calculated one from the Materials Project"}, "ground_state": {"method": "r²SCAN+U", "program": "dft", "energy_above_hull_meV_per_atom": 0, "magnetic_order": "antiferromagnetic"}, "notes_on_the_results": {"notes": ["By Löwdin's projections, O1's p orbital along the axis of Vzz holds 1.65 electrons, and the two across it 1.70 each on average; O2's p orbital along the axis of Vzz holds 1.65 electrons, and the two across it 1.70 each on average; O3's p orbital along the axis of Vzz holds 1.65 electrons, and the two across it 1.70 each on average. These counts move charge from anions to cations, so they compare only between sites with like neighbours, and to about 0.03 electron. So small an imbalance says little about the gradient."]}, "run_times": {"this_property": ["r²SCAN+U single point with electric field gradients (40 atoms, 80 k-points, spin-polarised): 34 s on 16 vCPUs (AMD EPYC).", "r²SCAN+U single point (40 atoms, 80 k-points, spin-polarised): 53 s on 16 vCPUs (AMD EPYC).", "Together these used 23 vCPU-minutes."]}}